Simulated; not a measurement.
{"material": "amorphous Hf₀.₆Y₀.₄O₁.₈ on InP", "family": "amorphous insulators on silicon, germanium and other cubic channels", "design": {"channel": "InP", "host": "Hf", "guest": "Y", "share": 0.4, "nitrogen": 0}, "what": "one cell of amorphous Hf₀.₆Y₀.₄O₁.₈", "formula": "Hf21Y14O63", "method": "Quenched from the melt with the learned potential PET-MAD, which also gave the vibrations, and relaxed with its cell in r²SCAN (our DFT code). The gap with vibrations is from one snapshot, so its difference from the gap at rest is noisy. A gap is at Γ. It passes over one filled level for every 20 anions, and up to as many empty ones that are spread over fewer than ten atoms. The optical permittivity is from r²SCAN in VASP.", "check_against_measurements": {"summary": "This method failed its check, against internal photoemission from one group on 12 channels and photoemission from seven groups on silicon. Between channels, a change in the insulator's conduction edge over the channel's valence edge was 0.68 eV off (root mean square), where 0.5 was allowed and predicting no change gives 0.70. A change of insulator was 0.69 eV off for electrons, against 0.64, and 0.87 for holes, against 0.92. Without silica, both were about twice as far off as predicting no change. Against internal photoemission, the conduction edges of insulators other than silica lay 0.5 eV too low on silicon, on average, and 0.5 eV too high on germanium. Barriers for holes were 0.7 eV too high on average, and Al₂O₃'s and HfO₂'s on silicon 0.9 to 2.3 eV too high. Nine of the alloy channels weren't compared, SiGe among them. The channel's gap, which the barrier for electrons subtracts, is unchecked, as are the density, the permittivity and the bonds.", "properties": {}}, "caveats": ["By our own rule, a cell is partly crystallised if its cations' strongest Bragg peak is over half a perfect crystal's. Glassy ones have 0.15 to 0.4 of it, and some lie between.", "The hybrid's gaps of these glasses can miss those of real films by about 2 eV either way. Silica's is 9.9 eV against a measured 8.9 (Afanas'ev and Stesmans, 2000)."], "quench_ps": 13.8, "partly_crystallised": false, "density_g_cm3": 7.684, "optical_permittivity_zz": 4.083, "gap_ev": {"r2scan": 4.6, "hse06": 5.668, "dielectric_dependent_pbe0": 6.374, "dielectric_dependent_pbe0_with_vibrations": 6.262}, "cations": {"Hf": {"anions_around": 6.286, "median_bond_angstrom": 2.109}, "Y": {"anions_around": 7.143, "median_bond_angstrom": 2.308}}, "largest_force_left_ev_angstrom": 0.032, "structure_from_learned_potential": {"lattice_angstrom": [[10.925, 0.0, 0.0], [0.0, 10.925, 0.0], [0.0, 0.0, 10.925]], "sites_fractional": [["Hf", 0.0893, 0.766, 0.4494], ["Hf", 0.638, 0.092, 0.2737], ["Hf", 0.8932, 0.6517, 0.977], ["Y", 0.4482, 0.1308, 0.5354], ["Y", 0.6485, 0.8749, 0.5038], ["O", 0.3207, 0.9892, 0.2058], ["O", 0.4909, 0.7551, 0.4455], ["Hf", 0.6302, 0.6357, 0.8672], ["O", 0.6642, 0.4711, 0.53], ["O", 0.1788, 0.4807, 0.555], ["O", 0.6092, 0.937, 0.1498], ["O", 0.7198, 0.6951, 0.4967], ["O", 0.5414, 0.7326, 0.7385], ["Hf", 0.3649, 0.8847, 0.3539], ["O", 0.1164, 0.9005, 0.0128], ["O", 0.9488, 0.7201, 0.3438], ["O", 0.7512, 0.977, 0.3676], ["O", 0.9501, 0.4515, 0.7138], ["Y", 0.119, 0.5561, 0.7316], ["O", 0.4584, 0.9181, 0.625], ["Y", 0.1003, 0.4313, 0.0961], ["O", 0.2601, 0.7944, 0.5145], ["Hf", 0.862, 0.5705, 0.2811], ["O", 0.0781, 0.1918, 0.4458], ["Y", 0.177, 0.1001, 0.2886], ["O", 0.8001, 0.2113, 0.3063], ["Y", 0.0896, 0.3878, 0.3995], ["Hf", 0.7392, 0.976, 0.0103], ["O", 0.481, 0.2079, 0.1843], ["O", 0.0046, 0.7039, 0.6054], ["O", 0.3067, 0.4321, 0.7688], ["O", 0.894, 0.4628, 0.9792], ["O", 0.3436, 0.311, 0.424], ["O", 0.2041, 0.7603, 0.2837], ["O", 0.7131, 0.446, 0.2879], ["Y", 0.8103, 0.3121, 0.1317], ["Hf", 0.5858, 0.5901, 0.4057], ["O", 0.5975, 0.0622, 0.9161], ["O", 0.5874, 0.1094, 0.6945], ["O", 0.4859, 0.6528, 0.9971], ["Hf", 0.0427, 0.0768, 0.9872], ["O", 0.2455, 0.6571, 0.0162], ["O", 0.0601, 0.9342, 0.3951], ["O", 0.4147, 0.2348, 0.896], ["Hf", 0.5658, 0.2706, 0.8019], ["Hf", 0.3681, 0.536, 0.9186], ["Y", 0.8289, 0.5733, 0.6048], ["Hf", 0.2197, 0.8179, 0.8882], ["O", 0.5458, 0.4685, 0.8521], ["O", 0.944, 0.0007, 0.6103], ["Hf", 0.3094, 0.6304, 0.1921], ["O", 0.8242, 0.2194, 0.5538], ["O", 0.6382, 0.8275, 0.9356], ["O", 0.4973, 0.3138, 0.6428], ["O", 0.0528, 0.1878, 0.7964], ["O", 0.9092, 0.4849, 0.4423], ["Y", 0.0208, 0.8387, 0.1827], ["Y", 0.4096, 0.0715, 0.0356], ["O", 0.1376, 0.9119, 0.7532], ["O", 0.9708, 0.2465, 0.0244], ["O", 0.3325, 0.4436, 0.0721], ["O", 0.7171, 0.6201, 0.0327], ["O", 0.9563, 0.4096, 0.2301], ["O", 0.7323, 0.1294, 0.1075], ["Hf", 0.3498, 0.4079, 0.5824], ["Y", 0.9372, 0.8444, 0.7424], ["Hf", 0.7298, 0.3256, 0.4399], ["O", 0.985, 0.6269, 0.133], ["O", 0.2844, 0.0317, 0.4539], ["O", 0.1965, 0.5096, 0.2695], ["O", 0.8016, 0.6621, 0.7978], ["O", 0.7245, 0.9109, 0.6985], ["O", 0.203, 0.2816, 0.2145], ["O", 0.7587, 0.2735, 0.8285], ["O", 0.4379, 0.7643, 0.2141], ["O", 0.1229, 0.4052, 0.8927], ["O", 0.2751, 0.2025, 0.6625], ["Hf", 0.5511, 0.9287, 0.7883], ["Hf", 0.5985, 0.7514, 0.1229], ["Hf", 0.9377, 0.3356, 0.8511], ["Y", 0.9094, 0.0808, 0.4206], ["O", 0.3808, 0.9156, 0.8922], ["O", 0.8539, 0.8281, 0.061], ["O", 0.0153, 0.0464, 0.1712], ["O", 0.5887, 0.2168, 0.4133], ["O", 0.4368, 0.5619, 0.5496], ["O", 0.687, 0.6782, 0.2651], ["Hf", 0.2352, 0.2594, 0.8329], ["Hf", 0.3756, 0.3476, 0.2417], ["O", 0.5143, 0.9923, 0.3851], ["Hf", 0.3991, 0.7324, 0.6171], ["O", 0.2934, 0.6751, 0.7731], ["Y", 0.7971, 0.1033, 0.7119], ["Y", 0.1427, 0.0593, 0.606], ["O", 0.217, 0.137, 0.9755], ["O", 0.8859, 0.0132, 0.8899], ["O", 0.039, 0.7041, 0.865], ["O", 0.4496, 0.5203, 0.2807]]}, "structure_after_r2scan": {"lattice_angstrom": [[10.907, 0.193, 0.047], [0.193, 10.876, 0.09], [0.047, 0.09, 10.936]], "sites_fractional": [["Hf", 0.0941, 0.7595, 0.4506], ["Hf", 0.6346, 0.0958, 0.2717], ["Hf", 0.8914, 0.6528, 0.9799], ["Y", 0.4429, 0.1333, 0.5344], ["Y", 0.6511, 0.8745, 0.5009], ["O", 0.3195, 0.9874, 0.2027], ["O", 0.492, 0.7596, 0.4469], ["Hf", 0.6302, 0.6344, 0.8678], ["O", 0.6642, 0.4724, 0.5335], ["O", 0.1779, 0.4948, 0.5521], ["O", 0.6008, 0.9439, 0.1442], ["O", 0.7242, 0.6923, 0.4889], ["O", 0.5455, 0.7353, 0.7359], ["Hf", 0.3665, 0.8866, 0.3536], ["O", 0.1167, 0.8954, 0.0167], ["O", 0.9538, 0.7167, 0.3459], ["O", 0.7517, 0.9782, 0.3663], ["O", 0.9557, 0.4482, 0.7134], ["Y", 0.1176, 0.5575, 0.7357], ["O", 0.4565, 0.9236, 0.6248], ["Y", 0.1014, 0.4336, 0.0974], ["O", 0.2573, 0.8052, 0.5221], ["Hf", 0.8639, 0.5723, 0.286], ["O", 0.0747, 0.1894, 0.4425], ["Y", 0.171, 0.0991, 0.2818], ["O", 0.7946, 0.2123, 0.3057], ["Y", 0.0957, 0.3863, 0.4024], ["Hf", 0.7375, 0.9799, 0.0098], ["O", 0.4786, 0.2052, 0.1843], ["O", 0.0049, 0.7033, 0.6076], ["O", 0.3025, 0.4329, 0.767], ["O", 0.8952, 0.4628, 0.9821], ["O", 0.335, 0.3164, 0.4282], ["O", 0.209, 0.7553, 0.2888], ["O", 0.7134, 0.4528, 0.2944], ["Y", 0.8129, 0.3146, 0.1337], ["Hf", 0.5873, 0.592, 0.4041], ["O", 0.5992, 0.0678, 0.9096], ["O", 0.5882, 0.1095, 0.6898], ["O", 0.4845, 0.6532, 0.9952], ["Hf", 0.043, 0.0727, 0.9819], ["O", 0.2459, 0.6546, 0.0164], ["O", 0.0596, 0.9289, 0.3913], ["O", 0.4127, 0.2376, 0.8968], ["Hf", 0.5649, 0.2673, 0.8009], ["Hf", 0.3718, 0.5316, 0.918], ["Y", 0.8298, 0.5703, 0.6055], ["Hf", 0.2261, 0.8179, 0.8923], ["O", 0.5468, 0.4672, 0.8513], ["O", 0.9479, 0.9995, 0.6094], ["Hf", 0.3143, 0.6294, 0.1911], ["O", 0.8196, 0.2163, 0.5519], ["O", 0.6391, 0.8295, 0.9337], ["O", 0.4939, 0.315, 0.6426], ["O", 0.0508, 0.1852, 0.8004], ["O", 0.9132, 0.4846, 0.4445], ["Y", 0.0178, 0.8374, 0.1857], ["Y", 0.4119, 0.0699, 0.0375], ["O", 0.1375, 0.9122, 0.7602], ["O", 0.9683, 0.2419, 0.025], ["O", 0.3407, 0.4424, 0.0742], ["O", 0.7153, 0.6185, 0.0329], ["O", 0.9581, 0.4071, 0.2332], ["O", 0.7317, 0.1326, 0.1061], ["Hf", 0.3494, 0.4176, 0.5817], ["Y", 0.938, 0.842, 0.7427], ["Hf", 0.7221, 0.3239, 0.4405], ["O", 0.9848, 0.6246, 0.1345], ["O", 0.2833, 0.0352, 0.447], ["O", 0.2024, 0.5065, 0.2673], ["O", 0.8019, 0.6579, 0.7996], ["O", 0.7279, 0.9092, 0.6947], ["O", 0.2047, 0.2812, 0.2138], ["O", 0.7583, 0.2749, 0.8252], ["O", 0.4393, 0.7628, 0.2137], ["O", 0.1217, 0.4004, 0.8956], ["O", 0.2731, 0.1951, 0.6638], ["Hf", 0.553, 0.9313, 0.7848], ["Hf", 0.5978, 0.7548, 0.1191], ["Hf", 0.9364, 0.3351, 0.8533], ["Y", 0.909, 0.0789, 0.4191], ["O", 0.3835, 0.9158, 0.8928], ["O", 0.8479, 0.8268, 0.0659], ["O", 0.0115, 0.044, 0.1688], ["O", 0.5805, 0.2224, 0.4097], ["O", 0.4373, 0.5677, 0.5497], ["O", 0.687, 0.6836, 0.2626], ["Hf", 0.2344, 0.2554, 0.8323], ["Hf", 0.3736, 0.348, 0.245], ["O", 0.5135, 0.9945, 0.3828], ["Hf", 0.4, 0.7378, 0.6199], ["O", 0.2968, 0.6754, 0.7745], ["Y", 0.7985, 0.102, 0.7114], ["Y", 0.1459, 0.0523, 0.6031], ["O", 0.2172, 0.1314, 0.975], ["O", 0.8855, 0.0093, 0.8889], ["O", 0.037, 0.7019, 0.8685], ["O", 0.4521, 0.5172, 0.2843]]}, "run_times": ["r²SCAN and HSE06 on the channel's crystal in our DFT code (8 atoms): 28 s on 16 vCPUs (AMD EPYC).", "melt, quench and vibrations of the glass with PET-MAD, 6 runs (98 atoms): 840 to 2,574 s each on 4 vCPUs (AMD EPYC, Intel Xeon).", "r²SCAN relaxation of the glass in our DFT code, 6 runs (98 atoms): 110 to 1,325 s each on 16 vCPUs (AMD EPYC, Intel Xeon).", "levels of the glass in our DFT code, once with HSE06 and twice with dielectric-dependent PBE0, 6 runs (98 atoms): 412 to 1,794 s each on 16 vCPUs (AMD EPYC, Intel Xeon).", "melt and quench of the insulator on the channel with PET-MAD, 10 runs (240 atoms): 470 to 1,555 s each on 16 vCPUs (AMD EPYC, Intel Xeon).", "r²SCAN relaxation of the stack in our DFT code, 10 runs (240 atoms): 395 to 1,378 s each on 16 vCPUs (AMD EPYC, Intel Xeon)."]}